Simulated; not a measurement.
{"formula": "K4Si23", "space_group": "Pm-3n", "property": "the elastic constants, and the bulk, shear and Young's moduli, in a hybrid", "method": {"name": "small strains in a hybrid, starting from the crystal as relaxed in PBE0", "program": "dft", "run_in": "PBE0", "as_run": ["The DFT code strained the relaxed crystal in PBE0. Its stresses are corrected for a coarse k-mesh by runs of r²SCAN. r²SCAN has next to no gap there, so a second coarse mesh checks that correction. With unscreened exchange a metal's shear constants may be further off."], "in_general": "The crystal is strained slightly along each independent direction, in the hybrid that relaxed it and its own magnetic order. Each cell's atoms are relaxed on a coarse k-mesh, and r²SCAN's change of stress on a fine one corrects for that, except in a magnetic or correlated insulator, or where a strain nearly closes r²SCAN's gap. The moduli are Hill's means at 0 K. The DFT code relaxes the crystal and each strained cell's atoms, and gives the stresses. Our own scripts combine them and fit the constants.", "caveats": ["Those differ slightly, which adds to the error of any difference between the runs, and can by itself fail a check."]}, "caution": "Some of these results are doubtful; see the notes after them.", "values": {"bulk_modulus_in_GPa": 83, "shear_modulus_in_GPa": 56, "Young's_modulus_in_GPa": 136}, "structure": {"cell": {"a": 10.273}, "sites": [["K", "2a", 0, 0, 0], ["K", "6c", 0.25, 0, 0.5], ["Si", "6d", 0.25, 0.5, 0], ["Si", "16i", 0.185, 0.185, 0.185], ["Si", "24k", 0, 0.1184, 0.3066]], "relaxed_in": "PBE0", "starting_structure": "a calculated one from the Materials Project"}, "notes_on_the_results": {"notes": ["The DFT code strained the relaxed crystal in PBE0. Its stresses are corrected for a coarse k-mesh by runs of r²SCAN. r²SCAN has next to no gap there, so a second coarse mesh checks that correction. With unscreened exchange a metal's shear constants may be further off.", "Elastic constants in GPa (atoms relaxed under strains of about 2%): C₁₁ = 142, C₁₂ = 53.8, C₄₄ = 65.0.", "A polycrystal, by Hill's mean: bulk modulus 83.1 GPa, shear modulus 55.5 GPa, Young's modulus 136 GPa, Poisson's ratio 0.23.", "With 8 k-points on the coarse mesh in place of 4, the bulk and shear moduli are 82.7 and 58.3 GPa, and single strains' stiffnesses move by up to 11%.", "Held at PBE0's lattice and not its own, and with its atoms relaxed, r²SCAN gives a bulk modulus of 82.7 GPa and a shear modulus of 58.8 GPa."], "on_the_method": {"caveats": ["With 8 k-points on the coarse mesh in place of 4, the bulk and shear moduli are 82.7 and 58.3 GPa, and single strains' stiffnesses move by up to 11%."]}}, "run_times": {"this_calculation": ["r²SCAN relaxation in a fixed cell for the elastic constants, 3 runs (54 atoms, 6×6×6 k-mesh): from 2.8 min (3 steps) to 8.7 min (5 steps) on 16 vCPUs, summing to 15 min.", "PBE0 relaxation in a fixed cell for the elastic constants, 2 runs (54 atoms, 4 k-points, 6 steps): 12 to 13 min each on 16 vCPUs (Intel Xeon).", "r²SCAN single point for the elastic constants, 4 runs (54 atoms): from 16 s (4 k-points) to 28 s (2×2×2 k-mesh) on 4 vCPUs (Intel Xeon), summing to 88 s.", "r²SCAN single point for the elastic constants, 2 runs (54 atoms, 6×6×6 k-mesh): 55 s to 1.7 min each on 16 vCPUs (Intel Xeon).", "PBE0 single point for the elastic constants, 2 runs (54 atoms, 2×2×2 k-mesh): 3.0 to 4.6 min each on 32 vCPUs (AMD EPYC).", "Together these used 15 vCPU-hours."]}}